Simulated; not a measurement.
{"formula": "Zr2Ir3PtSi4", "space_group": "P-4m2", "property": "electric field gradients and quadrupole couplings", "method": {"name": "r²SCAN", "program": "dft", "known_error": "These runs use's own PAW data, which differ from the ground state's."}, "notes": ["The gradients are for atoms at rest. Vzz is the tensor's principal value of largest size. A coupling is the size of eQVzz/h, for the isotope's tabulated quadrupole moment Q (Stone, IAEA, INDC(NDS)-0833, 2021). A site's number counts its element's sites in the structure's order.", "Spin–orbit coupling is left out, which can move the gradients at and beside Ir and Pt. In our tests it moved some heavy elements' by next to nothing, and Bi's in Bi₂Se₃ by over half.", "We haven't compared a gradient at Pt with measurement, so the known error doesn't cover it."], "caution": "Some of these results are doubtful; see the notes after them.", "values": {"sites": {"Zr": {"Vzz_1e21_V_per_m2": 6.62, "asymmetry": 0.08, "isotope": "91Zr", "quadrupole_coupling_size_MHz": 28.2, "highest_NQR_line_MHz": 8.44}, "Ir1": {"Vzz_1e21_V_per_m2": -17.7, "asymmetry": 0.0, "Vzz_axis": "along c", "isotope": "191Ir", "quadrupole_coupling_size_MHz": 349, "highest_NQR_line_MHz": 175}, "Ir2": {"Vzz_1e21_V_per_m2": 3.75, "asymmetry": 0.06, "Vzz_axis": "along c (towards a neighbouring Si)", "isotope": "191Ir", "quadrupole_coupling_size_MHz": 74.1, "highest_NQR_line_MHz": 37.1}, "Pt": {"Vzz_1e21_V_per_m2": -8.54, "asymmetry": 0.0}, "Si1": {"Vzz_1e21_V_per_m2": -0.65, "asymmetry": 0.0}, "Si2": {"Vzz_1e21_V_per_m2": -0.7, "asymmetry": 0.0}, "Si3": {"Vzz_1e21_V_per_m2": -2.62, "asymmetry": 0.55}}}, "structure": {"cell": {"a": 3.967, "c": 10.028}, "sites": [["Zr", "2g", 0, 0.5, 0.2476], ["Ir", "1a", 0, 0, 0], ["Ir", "2g", 0, 0.5, 0.63], ["Pt", "1b", 0.5, 0.5, 0], ["Si", "1c", 0.5, 0.5, 0.5], ["Si", "1d", 0, 0, 0.5], ["Si", "2g", 0, 0.5, 0.8588]], "relaxed_in": "r²SCAN", "starting_structure": "a calculated one from the Alexandria database"}, "ground_state": {"method": "r²SCAN", "program": "dft", "energy_above_hull_meV_per_atom": 46, "magnetic_order": "none"}, "notes_on_the_results": {"notes": ["By Löwdin's projections in the DFT code, Ir1's d orbitals hold 8.08 electrons, and dxy + dx²−y² − (dxz + dyz)/2 − dz² is −0.12, with z along the axis of Vzz; Ir2's d orbitals hold 8.18 electrons, and dxy + dx²−y² − (dxz + dyz)/2 − dz² is +0.01, with z along the axis of Vzz. These counts move charge from anions to cations, so they compare only between sites with like neighbours, and to about 0.03 electron. A positive imbalance makes Vzz more positive, but uneven p orbitals, which aren't counted, often outweigh it.", "The gradient at Pt is what is left of large parts that cancel.", "The gradient at Ir1 and Ir2 is less sure than the known error says.", "At Zr, Pt, Si1, Si2 and Si3, a coarser mesh of k-points may change the gradient by up to a quarter, or by 0.04 × 10²¹ V/m² where it is small."]}, "run_times": {"this_property": ["r²SCAN single point with electric field gradients (10 atoms, 2,560 k-points): 86 s on 4 vCPUs (Intel Xeon).", "r²SCAN single point with electric field gradients on a coarser k-mesh as a check (10 atoms, 1,152 k-points): 25 s on 4 vCPUs (Intel Xeon).", "r²SCAN single point (10 atoms, 588 k-points): 28 s on 4 vCPUs (AMD EPYC).", "Together these used 9.3 vCPU-minutes."]}}